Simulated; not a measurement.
{"film": "CuAl2", "face": "θ-CuAl₂(001)", "precursor": "Cu(P(CH3)3)Cp", "co_reactants": ["AlI3", "H2"], "abbreviations": {"CpH": "cyclopentadiene, C5H6", "Cp": "cyclopentadienyl, C5H5"}, "about": "A calculated cycle of thermal atomic layer deposition (ALD), in growth on one face of the film itself, so it says nothing of nucleation on another material. Its values are calculated, and use a measurement only where they say so. The precursor and the process may never have been tried, and volatility wasn't calculated. * marks an adsorbed species, (g) a gas and (s) a solid. Formulas show which atoms are joined, and no multiple bonds.", "caveat": "In rev-vdW-DF2's tests of this slab with Cl, CO and an adatom, a finer k-mesh than the energies' moved an energy of adsorption by up to 0.07 eV (5.8%), a wider cell (where the site was the same) by 0.02 eV (1.8%), and more held layers by 0.10 eV (8.0%), where the percentages are of those energies' mean size. The film is taken to be this form of the crystal, though it may grow in another, or be amorphous.", "series": ["Thermal ALD on θ-CuAl₂(001) with AlI3 and then H2, in which the metal's precursor changes", "Thermal ALD on θ-CuAl₂(001) from Cu(P(CH3)3)Cp, in which the co-reactant changes", "Thermal ALD from Cu(P(CH3)3)Cp and AlI3 and then H2, in which the film or its face changes"], "conditions": "Cu(P(CH3)3)Cp at 10 Pa for 2 s, then AlI3 at 100 Pa for 10 s, then H2 at 100 Pa for 10 s, each followed by 5 s in vacuum. Single AlI3 units are in equilibrium with larger molecules, which are taken to land as such units with no barrier.", "method": {"slab": "The slab was cut from the crystal at rev-vdW-DF2's lattice (a = 6.044, c = 4.870 Å), and is 7.1 Å thick, with its lowest 55% of atoms held and Al outermost. In rev-vdW-DF2 it had the lowest surface energy of 29 endings of 9 low-index faces that aren't polar, each in its smallest cell, at chemical potentials midway between those of the film's equilibria with its two neighbouring solids.", "dft": "Plane-wave PAW DFT in our DFT code. Each adsorbed fragment and each step was calculated alone on a slab about 11 to 14 Å wide. Learned potentials proposed poses and paths, and rev-vdW-DF2 gave the structures and the adsorbates' harmonic vibrations. r²SCAN+rVV10, optB88-vdW and RPBE are single points on those. optB88-vdW is close kin to rev-vdW-DF2, so their agreement shows little. RPBE has no dispersion, and can leave a molecule unbound on those structures, which acts as a false barrier to its landing, so its kinetics means little for bulky precursors.", "network": "The steps were listed by rule: the loss of each ligand, the scissions of small fragments, chosen transfers of H and of ligands, and the ways to volatile products. A step outside that list may be faster. A metal complex or silane that any of our cycles doses is taken only in the pose in which it lands, even where a step makes it on the face. Some have a form that is lower by 0.2 to about 2 eV, so such a step can be far too slow. A larger ligand breaks down only by the one or two routes that a rough search with the learned potential PET-MAD found easiest, and takes H in one order. That choice matters: for one Ru precursor, adding other cycles' carbon fragments cut the growth 7 to 600 times, and the precursor's own deposition thousands of times. The co-reactant by itself runs on all this cycle's steps, which depend on the precursor's ligands, so its own deposit, and whether growth counts as self-limited, can differ greatly between cycles on one face.", "rates": "Harmonic transition-state theory, on the adsorbates' own modes less a saddle's lowest, with those under 50 cm⁻¹ raised to that, and ideal gases with their full entropy. There's no tunnelling, and equivalent paths count once. Diffusion and a molecule's landing in its adsorbed state are assumed to have no barrier. An atom joins or leaves a solid, with no barrier, as a bare adatom. On a flat face a lone one usually lies well above the solid, so the last ligand may leave more easily at a real step or island. A metal atom can also do so with one of the face's O, as at a kink, and in a further run with one halogen. Either can give etching, which may or may not be real. Where DFT's layers of a compound film's own elements, or of Al or Zn, gather into islands, atoms also pass straight between those and the solids, which can speed etching as well as growth, though a step's values are a lone adatom's. Other atoms first have to leave theirs.", "simulation": "Our own mean-field rate equations, with 15 sites a nm² and nothing fitted to measurements, ran from the clean face for up to 100 cycles. Residues can go on building up for thousands, so even a growth that isn't marked as still changing may later fall, or stop. By-products never return, one with a metal, Si or B but no C or H leaves no faster than its vapour pressure in that functional allows (where it isn't also a reactant, and the calculated solids and 100 Pa of O2 can make it up; RPBE's is often many powers of ten above the others', and can give false etching), and the face keeps its structure. In a cycle, residues stay on top and block the face, and a solid that their chemical potentials favour is only noted. The precursor was also run by itself, on the steps that all its cycles on this face share, and once more with its metal's carbides, nitrides, oxides and phosphides free to grow and one atomic layer of the film within reach. Any carbon of its own can also become graphite, with no barrier, in a third such run, and in no other. In those three its own O, and its N except on a nitride, are crowded as its other fragments are. No other solid has a surface of its own, so the model can miss the growth of an oxide that ends a real window. The cycles ended sooner only where they repeated exactly, or were very slow to integrate. Any others are marked as still changing if their deposit varied by over 5% plus 0.005 atoms a nm² in the last 30, unless they swing. A swing's mean can depend on the time steps. The metal and each calculated compound of the film's two elements can grow, with no barrier to nucleation or to mixing, though a bare metal atom reaches a compound only through its pure solid, and one atomic layer of the earlier film can react in each cycle, or in the whole of a reactant's run by itself. Many windows rest on that depth. Bare foreign adatoms that are under 1e-20 a site name no solid, unless the face also holds islands of them, or bare carbon chains.", "crowding": "A fragment's binding weakens as in DFT's layers of it, or of one with the same two or more atoms other than H, and steeply beyond the densest, which a small cell can make too sharp for a large ligand. Any other, and NH3, is raised by the layer's spreading pressure times its van der Waals footprint, and if it's volatile by at most its binding. Any attraction in DFT's layers is left out, unless single atoms gather into islands. A gas with a calculated vapour pressure counts as volatile above 1e-4 Pa, a sharp switch that can itself start or stop the growth. Only this cycle's own layers lend their curves, so another cycle on this face may crowd the same fragment differently. A molecule that may lie on top of the layer takes almost no room, so one that evaporates slowly can pile up past a layer. A metal complex's saddle is raised as its reactants are, and any other by the mean of its two sides. There are no hydrogen bonds between unlike species, so NH3 and H2O are hindered too much. In 5678 of our rev-vdW-DF2 calculations of a fragment or a saddle in a layer of another, made after this rule was chosen, the mean rise was 0.52 eV, and 0.80 eV by this rule, whose mean error was 0.50 eV (77% of the rises' mean size). 40% of those layers were of O, CO, Cl or F, and 75% on pure metals. A full layer can jam, since a step's products need their whole size in it, which can give a false lack of growth. Growth can be very sensitive to those sizes: making one residue 7% smaller cut one cycle's a hundredfold, and giving fragments that differ only in H their own sizes, in place of one, moved some onsets by over 200 K, in several functionals alike. The model also assumes that H crowds only H, that bare metal atoms crowd only each other, that a co-reactant's own O, N, halogen, Si, B, Al or Zn species crowd only each other (but for O beside a halide or oxide precursor), and that all the rest crowd each other. In DFT's layers those groups do crowd each other. The assumption stands in for a real layer's defects and for reactions on top of it, so the groups' amounts can add up to more than a real face holds. One further run has a single group. Where a layer was calculated in two cells, and its lone fragment binds more strongly in the wider one than in the narrower, that gain is left out, as is any smaller repulsion."}, "checks_against_measurements": ["This model missed our pass mark against published processes (70% of each outcome right, and temperatures within 50 K, better than guessing their median and 75% in order). So did an earlier version, whose cases guided its changes. It ran at its own doses, on flat faces, and is fitted to no case, but wasn't built blind to any. Growth counted, self-limited or not, at any temperature that the paper tried, unless one foreign solid stayed favoured. The figures are rev-vdW-DF2's. Its new cases are too few for a pass. Of 6 processes that grew the metal, it grew it in 3, but all of those are just old cases with one more dose. In 6 that grew an oxide or a nitride, it grew no metal, but nothing else either. For 7 precursors, its temperatures of decomposition were a mean 219 K from the published ones (42% of the absolute temperature; +162 K with its sign), or 120 K (23%; +40 K) if their carbon can become graphite, against 85 K for guessing their median. Many of the published ones are only upper bounds, and one is disputed. On the old cases, which are no test of the changes, it grew the metal in 19 of the 24 that did (RPBE in 4, and rev-vdW-DF2 in 2 if every adsorbate crowds every other), and wrongly in 3 of the 11 that didn't. It was off by 78 K (16%; +58 K) in 18 lowest reported temperatures of growth, against 47 K for guessing, and by 267 K (50%; +255 K) in 8 of decomposition, or 126 K (24%; +37 K) with graphite, against 86 K. Temperatures outside 50 to 650 °C count as those ends, and without graphite 9 of the 15 precursors didn't decompose below 650 °C. Most of the processes that grew the metal burn the ligands of Ru, Rh or Ir, and none confirms the model's growth from a chloride, or of a silicide or an aluminide.", "Against the tabulated enthalpies of 26 whole reactions of 12 precursors (halides, carbonyls and RuO₄), for each molecule of precursor, the mean absolute error was 1.57 eV (47% of the mean size) in rev-vdW-DF2, 1.59 (47%) in r²SCAN+rVV10, 1.94 (57%) in optB88-vdW and 1.76 (52%) in RPBE. Every one was too far uphill in every method, so the methods' spread doesn't show this error. VASP repeated three of them in all but RPBE, and was a further 0.05 to 0.36 eV uphill (2% to 13% of the error). In rev-vdW-DF2, 93 differences between them of over 0.3 eV (5.1 on average) were 15% off, and 95% had the right sign. So rev-vdW-DF2 missed our pass mark (0.5 eV and 15%). For 3 that burn two precursors' ligands, the mean absolute error was 5.53 eV (8.9% of the mean size) in rev-vdW-DF2, 4.46 (7.1%) in r²SCAN+rVV10, 5.67 (9.1%) in optB88-vdW and 4.88 (7.8%) in RPBE. So rev-vdW-DF2 missed our pass mark (the same).", "Against 15 barriers of small molecules on Ru, Rh, Ir and NiAl, derived from measurements (three are those of functionals that match molecular beams, one of them RPBE), the mean absolute error was 0.41 eV (46% of the mean size) in rev-vdW-DF2, 0.50 (55%) in r²SCAN+rVV10, 0.35 (39%) in optB88-vdW and 0.16 (18%) in RPBE. On average rev-vdW-DF2 put the 7 from the gas 0.56 eV (77%) too low, the 5 splittings on the surface 0.29 eV (31%) too low and the 3 recombinations 0.28 eV (22%) too high. In rev-vdW-DF2, 29 differences between them of over 0.2 eV (0.87 on average) were 58% off, and 86% had the right sign. So rev-vdW-DF2 missed our pass mark (0.2 eV and 25%, with differences under 50% off and 85% right in sign). RPBE met it. Trends between faces are barely tested. No measured case had a halogen, a precursor or a large ligand, or was on Mo or a silicide.", "Against 9 binding energies of H, O and small molecules on Ru, Rh and Ir, derived from measurements, the mean absolute error was 0.33 eV (29% of the mean size) in rev-vdW-DF2, 0.49 (43%) in r²SCAN+rVV10, 0.33 (29%) in optB88-vdW and 0.29 (25%) in RPBE. In rev-vdW-DF2, all of them were too strong. RPBE's error is mostly that of NH₃ and two alkanes, which it binds too weakly or not at all. In rev-vdW-DF2, 7 differences between them of over 0.2 eV (0.61 on average) were 25% off, and 100% had the right sign. So rev-vdW-DF2 missed our pass mark (0.2 eV and 25%, with differences under 50% off and 85% right in sign). Trends between faces are barely tested. No measured case had a halogen, a precursor or a large ligand, or was on Mo or a compound."], "this_network": {"fragments": 72, "steps": {"with a saddle": 87, "with no saddle on their lowest proposed path": 3, "with an estimated top": 1, "dropped, since a fragment of theirs falls apart by itself": 1, "left out for want of a value": 1}, "layers": 13, "left_out": ["AlI* + H* → Al* + HI*"]}, "how_steps_are_given": "Each functional's list is the reaction energy and the barrier (electronic, in eV), and log10 of the rate constant per second at 200, 300 and 400 °C. All are for the bare face, and count from reactants that lie apart, so crowding changes them. A rate is the constant times each reactant's coverage, and a landing's is for one site at its dose's pressure. The bonds and the prefactor are rev-vdW-DF2's, and the prefactor goes with the electronic barrier at 300 °C. The lists of fastest steps rank only scissions, chosen transfers and desorption, and not additions or most other reverse steps, which may be faster.", "cycle": {"simulation": "rev-vdW-DF2's at 400 °C", "outcome": "self-limited growth, off the film's composition, with solid C favoured", "its last cycle's balance for each Cu atom, to two figures, without traces but with side reactions, which an endless supply of gas can make huge": "Cu(P(CH3)3)Cp(g) + 2.6 AlI3(g) + 1.3 H2(g) → Cu(s) + 2.6 AlI(g) + 0.37 CpH(g) + P(CH3)3(g) + 1.6 C2H2(g) + 1.4 I2(g) + 2.1 HI(g) + 0.21 I(g)", "doubt": "For its gases to leave at 400 °C, the model's crowding has to weaken their binding: I2's by at least 1.2 eV. On a real face they may stay, or react in another way.", "route": "One closed route along that cycle's net flows, for one unit of Cu. Others run beside it, so its net reaction needn't be the balance. On balance this route takes up no AlI3 and H2.", "net": {"reaction": "Cu(P(CH3)3)Cp(g) → Cu(s) + P(CH3)3(g) + 5/2 C2H2(g)", "electronic energy, and free energy at 200, 300 and 400 °C with each gas at 1 bar, in eV": {"rev-vdW-DF2": [4.9, 2.78, 2.39, 2.0], "r²SCAN+rVV10": [5.2, 3.07, 2.68, 2.29], "optB88-vdW": [4.72, 2.6, 2.21, 1.82], "RPBE": [4.47, 2.35, 1.96, 1.57]}, "agreement": "The functionals agree on the sign at 300 °C, where they differ by up to 0.72 eV, or 31% of its mean size.", "by_other_methods": {"about": "Enthalpy at 298 K, partly from measurement. The gases and the solid's free atoms are in each method, in Gaussians, with rev-vdW-DF2's vibrations. The atoms condense by their elements' measured enthalpies of sublimation (CRC Handbook, 2000), and a compound forms from its elements in rev-vdW-DF2. It has no spin–orbit coupling, whose lowering of a heavy atom would put deposition further downhill. No rate or simulation uses it. Against the tabulated enthalpies of 12 reductions of gaseous halides and oxides by H₂, the mean absolute error was 0.46 eV (20% of the mean size) in ωB97M-V, 0.55 (23%) in ωB97M(2) and 0.35 (15%) in CCSD(T). So ωB97M-V missed our pass mark (0.5 eV and 15%). On the 26 reactions by which the slabs' methods were checked, the mean absolute error was 0.72 eV (21% of the mean size) in ωB97M-V, 0.85 (25%) in ωB97M(2) and 0.32 (9.4%) in CCSD(T). On the 3 that burn ligands, the mean absolute error was 1.68 eV (2.7% of the mean size) in ωB97M-V, 1.68 (2.7%) in ωB97M(2) and 0.32 (2.1%) in CCSD(T) (on the 1 that gave a value). No scored case had Rh or Ir.", "enthalpy_at_25_°C_eV": {"CCSD(T)": 4.81, "ωB97M-V": 4.51, "ωB97M(2)": 4.96}}}, "doses": [{"dose": "Cu(P(CH3)3)Cp", "sum": "Cu(P(CH3)3)Cp(g) + CH* → Cu(s) + P(CH3)3(g) + cyclo[CCCHCHCH]* + 1/2 C2H2(g) + H2(g)", "steps": [{"step": "Cu(P(CH3)3)Cp(g) → Cu(P(CH3)3)(Cp)*", "rev-vdW-DF2": [-1.77, 0.0, 3.8, 3.7, 3.7], "r²SCAN+rVV10": [-1.78, 0.0, 3.8, 3.7, 3.7], "optB88-vdW": [-1.93, 0.0, 3.8, 3.7, 3.7], "RPBE": [-0.47, 0.0, 3.2, 2.5, 2.0]}, {"step": "Cu(P(CH3)3)(Cp)* → Cu(P(CH3)3)* + (Cp)*", "rev-vdW-DF2": [-0.89, 0.04, 12.1, 12.2, 12.2], "r²SCAN+rVV10": [-0.95, 0.06, 11.9, 12.0, 12.1], "optB88-vdW": [-0.81, 0.03, 12.2, 12.2, 12.3], "RPBE": [-1.02, 0.01, 12.4, 12.4, 12.4], "bonds_at_the_saddle": "Cu–C 2.60 Å", "log10_prefactor": 12.5}, {"step": "Cu(P(CH3)3)* → Cu* + P(CH3)3*", "rev-vdW-DF2": [0.51, 0.77, 4.7, 6.0, 7.0], "r²SCAN+rVV10": [0.49, 0.94, 2.9, 4.6, 5.8], "optB88-vdW": [0.45, 0.74, 5.0, 6.3, 7.3], "RPBE": [0.7, 0.92, 3.0, 4.7, 5.9], "bonds_at_the_saddle": "Cu–P 2.78 Å", "log10_prefactor": 12.8}, {"step": "(Cp)* → cyclo[CCHCHCHCH]* + H*", "rev-vdW-DF2": [0.01, 1.34, -0.6, 1.6, 3.1], "r²SCAN+rVV10": [-0.12, 1.23, 0.6, 2.6, 4.0], "optB88-vdW": [-0.06, 1.34, -0.6, 1.6, 3.1], "RPBE": [0.08, 1.53, -2.6, -0.1, 1.7], "bonds_at_the_saddle": "C–H 1.56 Å", "log10_prefactor": 13.4}, {"step": "cyclo[CCHCHCHCH]* → cyclo[CCCHCHCH]* + H*", "rev-vdW-DF2": [0.32, 1.33, 0.8, 3.0, 4.6], "r²SCAN+rVV10": [0.48, 1.56, -1.7, 0.9, 2.8], "optB88-vdW": [0.19, 1.24, 1.8, 3.8, 5.2], "RPBE": [0.36, 1.26, 1.5, 3.6, 5.0], "bonds_at_the_saddle": "C–H 1.60 Å", "log10_prefactor": 14.7}, {"step": "P(CH3)3* → P(CH3)3(g)", "rev-vdW-DF2": [1.19, 1.19, 4.4, 6.4, 7.7], "r²SCAN+rVV10": [1.32, 1.32, 3.0, 5.2, 6.8], "optB88-vdW": [1.22, 1.22, 4.0, 6.1, 7.5], "RPBE": [0.5, 0.5, 11.8, 12.5, 12.9], "log10_prefactor": 16.8}, {"step": "2 CH* → C2H2*", "times": "1/2", "rev-vdW-DF2": [0.8, 2.03, -8.3, -4.6, -1.9], "r²SCAN+rVV10": [0.84, 2.12, -9.4, -5.4, -2.6], "optB88-vdW": [0.92, 2.1, -9.1, -5.2, -2.5], "RPBE": [0.84, 2.18, -10.0, -5.9, -3.1], "bonds_at_the_saddle": "C–C 2.19 Å", "log10_prefactor": 13.3}, {"step": "C2H2* → C2H2(g)", "times": "1/2", "rev-vdW-DF2": [2.22, 2.22, -6.4, -2.4, 0.4], "r²SCAN+rVV10": [2.47, 2.47, -9.0, -4.6, -1.4], "optB88-vdW": [2.25, 2.25, -6.7, -2.6, 0.3], "RPBE": [1.73, 1.73, -1.2, 1.9, 4.1], "log10_prefactor": 17.2}, {"step": "2 H* → H2*", "rev-vdW-DF2": [0.13, 0.76, 5.3, 6.6, 7.6], "r²SCAN+rVV10": [0.1, 0.66, 6.5, 7.6, 8.4], "optB88-vdW": [0.22, 0.9, 3.9, 5.5, 6.6], "RPBE": [0.07, 0.81, 4.8, 6.2, 7.2], "bonds_at_the_saddle": "H–H 1.10 Å", "log10_prefactor": 13.3}, {"step": "H2* → H2(g)", "rev-vdW-DF2": [0.05, 0.05, 11.3, 11.2, 11.2], "r²SCAN+rVV10": [0.05, 0.05, 11.3, 11.3, 11.2], "optB88-vdW": [0.06, 0.06, 11.2, 11.1, 11.1], "RPBE": [-0.01, 0.0, 12.0, 11.8, 11.6], "log10_prefactor": 11.7}, {"step": "Cu* → Cu(s)", "reaction_energy_eV": {"rev-vdW-DF2": -0.4, "r²SCAN+rVV10": -0.4, "optB88-vdW": -0.36, "RPBE": -0.32}}]}, {"dose": "H2", "sum": "cyclo[CCCHCHCH]* + H2(g) → 2 C2H2(g) + CH*", "steps": [{"step": "cyclo[CCCHCHCH]* → CHCHCHCC*", "rev-vdW-DF2": [0.75, 1.67, -3.9, -0.9, 1.2], "r²SCAN+rVV10": [0.65, 1.75, -4.7, -1.5, 0.7], "optB88-vdW": [0.74, 1.6, -3.1, -0.3, 1.8], "RPBE": [0.97, 1.7, -4.2, -1.1, 1.0], "bonds_at_the_saddle": "C–C 2.36 Å", "log10_prefactor": 13.8}, {"step": "CHCHCHCC* → CHCHCH* + C2*", "rev-vdW-DF2": [0.32, 0.98, 3.4, 5.1, 6.4], "r²SCAN+rVV10": [0.49, 1.0, 3.1, 4.9, 6.2], "optB88-vdW": [0.16, 0.89, 4.3, 5.9, 7.0], "RPBE": [0.16, 0.94, 3.8, 5.5, 6.7], "bonds_at_the_saddle": "C–C 2.44 Å", "log10_prefactor": 13.7}, {"step": "CHCHCH* → C2H2* + CH*", "rev-vdW-DF2": [0.09, 1.59, -3.3, -0.5, 1.5], "r²SCAN+rVV10": [-0.09, 1.55, -2.9, -0.1, 1.8], "optB88-vdW": [0.07, 1.61, -3.5, -0.6, 1.4], "RPBE": [0.09, 1.75, -5.0, -1.9, 0.3], "bonds_at_the_saddle": "C–C 2.13 Å", "log10_prefactor": 13.5}, {"step": "H2(g) → H2*", "rev-vdW-DF2": [-0.05, 0.0, 5.8, 5.7, 5.7], "r²SCAN+rVV10": [-0.05, 0.0, 5.8, 5.7, 5.7], "optB88-vdW": [-0.06, 0.0, 5.8, 5.7, 5.7], "RPBE": [0.01, 0.01, 5.8, 5.7, 5.7]}, {"step": "H2* → 2 H*", "rev-vdW-DF2": [-0.13, 0.63, 3.9, 4.9, 5.5], "r²SCAN+rVV10": [-0.1, 0.56, 4.7, 5.5, 6.0], "optB88-vdW": [-0.22, 0.68, 3.5, 4.5, 5.2], "RPBE": [-0.07, 0.73, 2.8, 4.0, 4.7], "bonds_at_the_saddle": "H–H 1.10 Å", "log10_prefactor": 10.4}, {"step": "C2H2* → C2H2(g)", "times": "2", "values": "as above"}, {"step": "C2* + H* → CHC*", "rev-vdW-DF2": [-0.29, 0.58, 7.1, 8.2, 8.9], "r²SCAN+rVV10": [-0.36, 0.48, 8.1, 9.0, 9.7], "optB88-vdW": [-0.25, 0.53, 7.6, 8.6, 9.3], "RPBE": [-0.44, 0.5, 7.9, 8.8, 9.5], "bonds_at_the_saddle": "C–H 1.76 Å", "log10_prefactor": 13.3}, {"step": "CHC* + H* → CH2C*", "rev-vdW-DF2": [-0.86, 0.57, 7.2, 8.2, 9.0], "r²SCAN+rVV10": [-1.06, 0.55, 7.4, 8.4, 9.1], "optB88-vdW": [-0.76, 0.6, 6.8, 8.0, 8.7], "RPBE": [-0.89, 0.61, 6.8, 7.9, 8.7], "bonds_at_the_saddle": "C–H 1.79 Å", "log10_prefactor": 13.2}, {"step": "CH2C* + H* → CH2CH*", "rev-vdW-DF2": [-0.88, 0.35, 9.3, 9.9, 10.3], "r²SCAN+rVV10": [-0.95, 0.4, 8.9, 9.5, 10.0], "optB88-vdW": [-0.83, 0.39, 8.9, 9.6, 10.0], "RPBE": [-0.86, 0.4, 8.8, 9.5, 10.0], "bonds_at_the_saddle": "C–H 1.71 Å", "log10_prefactor": 13.0}, {"step": "CH2CH* → C2H2* + H*", "rev-vdW-DF2": [0.85, 1.22, 1.7, 3.7, 5.2], "r²SCAN+rVV10": [0.89, 1.33, 0.5, 2.7, 4.3], "optB88-vdW": [0.81, 1.17, 2.2, 4.2, 5.6], "RPBE": [0.85, 1.26, 1.3, 3.4, 4.9], "bonds_at_the_saddle": "C–H 1.82 Å", "log10_prefactor": 14.4}]}]}, "competing_reactions": {"fastest_steps_of_each_reactant_and_ligand": {"Cu(P(CH3)3)(Cp)*": [{"step": "Cu(P(CH3)3)(Cp)* → Cu(P(CH3)3)* + (Cp)*", "values": "as above"}, {"step": "Cu(P(CH3)3)(Cp)* + H* → Cu(P(CH3)3)* + CpH*", "note": "Its top isn't a converged saddle, but is held where a learned potential's was.", "rev-vdW-DF2": [-1.32, 9.2, 9.6, 9.9], "r²SCAN+rVV10": [-1.59, 0.09, 10.5, 10.7, 10.8], "optB88-vdW": [-1.19, 0.26, 8.7, 9.2, 9.6], "RPBE": [-1.36, 0.32, 8.1, 8.7, 9.1], "log10_prefactor": 11.5}, {"step": "Cu(P(CH3)3)(Cp)* → Cu(Cp)* + P(CH3)3*", "rev-vdW-DF2": [-0.46, 0.35, 8.8, 9.5, 9.9], "r²SCAN+rVV10": [-0.61, 0.39, 8.4, 9.1, 9.7], "optB88-vdW": [-0.39, 0.36, 8.8, 9.5, 9.9], "RPBE": [-0.67, 0.41, 8.2, 9.0, 9.5], "bonds_at_the_saddle": "Cu–P 2.76 Å", "log10_prefactor": 12.6}, {"step": "Cu(P(CH3)3)(Cp)* → Cu(P(CH3)3)Cp(g)", "rev-vdW-DF2": [1.77, 1.77, -0.3, 2.9, 5.1], "r²SCAN+rVV10": [1.78, 1.78, -0.4, 2.7, 4.9], "optB88-vdW": [1.93, 1.93, -2.0, 1.4, 3.8], "RPBE": [0.47, 0.47, 13.0, 13.1, 13.1], "log10_prefactor": 18.4}], "AlI3*": [{"step": "AlI3* → AlI2* + I*", "note": "Its lowest proposed path had no saddle. Any further barrier is the height of a pose on that path over the lowest one.", "rev-vdW-DF2": [-0.12, 0.1, 12.6, 12.8, 13.0], "r²SCAN+rVV10": [-0.27, 0.19, 11.6, 12.1, 12.4], "optB88-vdW": [-0.1, 0.13, 12.2, 12.5, 12.8], "RPBE": [-0.01, 0.25, 10.9, 11.5, 11.9], "log10_prefactor": 13.7}, {"step": "AlI3* → AlI3(g)", "rev-vdW-DF2": [2.18, 2.18, -5.3, -1.5, 1.2], "r²SCAN+rVV10": [2.13, 2.13, -4.9, -1.1, 1.5], "optB88-vdW": [2.28, 2.28, -6.4, -2.3, 0.4], "RPBE": [1.3, 1.3, 4.1, 6.3, 7.8], "log10_prefactor": 17.7}], "H2*": [{"step": "H2* → H2(g)", "values": "as above"}, {"step": "H2* → 2 H*", "values": "as above"}], "P(CH3)3*": [{"step": "P(CH3)3* → P(CH3)3(g)", "values": "as above"}, {"step": "P(CH3)3* → P(CH3)2* + CH3*", "rev-vdW-DF2": [-0.2, 1.59, -3.1, -0.2, 1.8], "r²SCAN+rVV10": [-0.12, 1.73, -4.5, -1.4, 0.8], "optB88-vdW": [-0.27, 1.61, -3.3, -0.4, 1.7], "RPBE": [-0.29, 1.74, -4.6, -1.4, 0.8], "bonds_at_the_saddle": "C–P 2.37 Å", "log10_prefactor": 13.8}], "(Cp)*": [{"step": "(Cp)* → cyclo[CCHCHCHCH]* + H*", "values": "as above"}, {"step": "(Cp)* → CHCHCHCHCH*", "rev-vdW-DF2": [0.06, 1.49, -2.7, -0.2, 1.7], "r²SCAN+rVV10": [-0.14, 1.49, -2.7, -0.1, 1.7], "optB88-vdW": [-0.01, 1.4, -1.8, 0.6, 2.3], "RPBE": [0.31, 1.61, -4.0, -1.2, 0.8], "bonds_at_the_saddle": "C–C 2.34 Å", "log10_prefactor": 12.9}]}, "the_precursor_alone": {"about": "One dose and purge of the precursor on the clean face at 400 °C, in rev-vdW-DF2's simulation.", "gases_given_off_less_taken_up_per_nm2": {"Cu(P(CH3)3)Cp(g)": -18, "P(CH3)3(g)": 18, "AlCp(g)": 10, "CpH(g)": 5.4, "H2(g)": 0.18, "C2H2(g)": 0.17}, "left_on_each_nm2": {"Cu*": 7.0, "cyclo[CCCHCHCH]*": 2.8, "C*": 0.098}, "one_of_its_routes": "Cu(P(CH3)3)Cp(g) → Cu(s) + 2/3 CpH(g) + P(CH3)3(g) + 1/3 cyclo[CCCHCHCH]*", "steps": [{"step": "Cu(P(CH3)3)Cp(g) → Cu(P(CH3)3)(Cp)*", "values": "as above"}, {"step": "Cu(P(CH3)3)(Cp)* → Cu(P(CH3)3)* + (Cp)*", "values": "as above"}, {"step": "Cu(P(CH3)3)* → Cu* + P(CH3)3*", "values": "as above"}, {"step": "(Cp)* → cyclo[CCHCHCHCH]* + H*", "times": "1/3", "values": "as above"}, {"step": "cyclo[CCHCHCHCH]* → cyclo[CCCHCHCH]* + H*", "times": "1/3", "values": "as above"}, {"step": "(Cp)* + H* → CpH*", "times": "2/3", "rev-vdW-DF2": [-0.42, 0.64, 5.4, 6.5, 7.3], "r²SCAN+rVV10": [-0.64, 0.68, 5.0, 6.2, 7.0], "optB88-vdW": [-0.39, 0.67, 5.1, 6.3, 7.1], "RPBE": [-0.34, 0.7, 4.8, 6.0, 6.8], "bonds_at_the_saddle": "C–H 1.63 Å", "log10_prefactor": 12.2}, {"step": "CpH* → CpH(g)", "times": "2/3", "rev-vdW-DF2": [1.52, 1.52, 2.3, 5.0, 6.9], "r²SCAN+rVV10": [1.73, 1.73, 0.1, 3.2, 5.3], "optB88-vdW": [1.57, 1.57, 1.8, 4.6, 6.5], "RPBE": [0.62, 0.62, 12.0, 13.0, 13.1], "log10_prefactor": 18.4}, {"step": "P(CH3)3* → P(CH3)3(g)", "values": "as above"}, {"step": "Cu* → Cu(s)", "values": "as above"}]}, "by_thermodynamics": {"about": "Each reactant's most favourable overall reaction by itself or with the film, whatever its rate, among the calculated solids and this network's gases, by rev-vdW-DF2's free energy at 300 °C.", "Cu(P(CH3)3)Cp": {"reaction": "38/3 CuAl2(s) + Cu(P(CH3)3)Cp(g) → 8/3 Al4C3(s) + 41/3 CuAl(s) + AlP(s) + 7 H2(g)", "electronic energy, and free energy at 200, 300 and 400 °C with each gas at 1 bar, in eV": {"rev-vdW-DF2": [-4.44, -8.19, -8.65, -9.12], "r²SCAN+rVV10": [-5.61, -9.37, -9.83, -10.3], "optB88-vdW": [-6.18, -9.93, -10.39, -10.86], "RPBE": [-0.82, -4.57, -5.03, -5.5]}, "agreement": "The functionals agree on the sign at 300 °C, where they differ by up to 5.36 eV, or 63% of its mean size."}, "AlI3": "none", "H2": "none"}, "decomposition_in_the_gas": {"method": "Single points in Gaussian bases in our DFT code, on PBE0-D3(BJ) structures, for the single steps that a search with the learned potential OrbMol-v2 found likeliest. Saddles have transition-state theory's rates, and bonds that break without one a ceiling, from rejoining at every collision. The rates are for 10 Pa of the vapour in 100 Pa of N2, and are forward ones alone, so less is lost where the products rejoin. Surfaces, chains and routes of several steps aren't counted, and can be far faster. Against 5 measured rates of silanes' and aluminium alkyls' eliminations at high pressure, the rates were off by a mean factor of 18.1 in ωB97M-V, 19.8 in PBE0-D3(BJ) and 86.0 in r²SCAN-D4. As free-energy barriers, in ωB97M-V, 8 differences between them of over 0.2 eV (0.68 on average) were 29% off, and 100% had the right sign. So ωB97M-V missed our pass mark (tenfold, with differences under 50% off and 85% right in sign). No transition metal's rate was checked, nor the slowing at low pressure. These rates aren't in the simulation.", "Cu(P(CH3)3)Cp": {"fastest_at_400_°C": "Cu(P(CH3)3)Cp → CuCp + P(CH3)3", "doubts": ["Some of these results are doubtful; see the notes after them."], "log10 of a ceiling on the calculated channels' forward rate per second at 200, 300 and 400 °C": {"ωB97M-V": [-5.2, -1.2, 1.6], "PBE0-D3(BJ)": [-7.0, -2.7, 0.3], "r²SCAN-D4": [-10.7, -5.7, -2.3], "ωB97M(2)": [-9.4, -4.7, -1.4], "CCSD(T)": [-8.1, -3.6, -0.4]}, "notes_on_the_results": {"doubts": ["ωB97M-V's energy of Cu(P(CH3)3)Cp → CuCp + P(CH3)3 is 26 kJ/mol below CCSD(T)'s 240 (both electronic), so the main value is unsure."]}}, "AlI3": {"fastest_at_400_°C": "AlI3 → AlI2 + I", "log10 of a ceiling on the calculated channels' forward rate per second at 200, 300 and 400 °C": {"ωB97M-V": [-21.0, -15.3, -11.3], "PBE0-D3(BJ)": [-20.9, -15.2, -11.2], "r²SCAN-D4": [-20.4, -14.8, -10.9], "ωB97M(2)": [-22.0, -16.1, -12.0], "CCSD(T)": [-21.9, -16.1, -12.0]}, "notes_on_the_results": {"doubts": ["The splitting of Al2I6 isn't counted as decomposition. In ωB97M-V, 14.1% of the formula units in 10 Pa are single AlI3 at 100 °C, and 100% at 400 °C. The total lacks their reactions with each other, and the oligomers' own channels."]}}, "H2": {"fastest_at_400_°C": "H2 → 2 H", "log10 of a ceiling on the calculated channels' forward rate per second at 200, 300 and 400 °C": {"ωB97M-V": [-39.8, -31.6, -25.8], "PBE0-D3(BJ)": [-38.0, -30.1, -24.5], "r²SCAN-D4": [-39.4, -31.3, -25.6], "ωB97M(2)": [-39.8, -31.6, -25.8], "CCSD(T)": [-40.2, -31.9, -26.1]}}}}, "simulated_growth": {"about": "Simulated every 25 °C. Growth is the metal's atoms a nm² in the last cycle, and counts from 0.15. It's unlimited, as in chemical vapour deposition, if it's over 30 or if a dose of the precursor by itself still deposits over a quarter as much after 200 to 1,900 s of it, on the shared steps, which lack any traps or routes that this cycle's add. That deposit may then still be changing, by tenfold or more. What one reactant deposits otherwise is named at about that share, and etching is a net loss of the metal. Such rates assume an endless supply of gas. Self-limited growth needn't be saturated, since the cycle may clear the residues that stop a reactant by itself. A window is where growth is self-limited, the metal's share of the deposit is within 9 at.% of the film's, the precursor doesn't go on depositing with its residues, and no foreign solid is named. One is named only if it's favoured at the end of every dose (in unlimited growth, of the precursor's), among the elements and the incomplete set of compounds, nearly all binary, that were calculated. The face also has to hold over one atom a nm² of each of its foreign elements, even if only in whole ligands, so a solid may be favoured within a window too. Of several, the one that gains most for each of its atoms is named, though another may be more stable. All four functionals put every checked deposition from a halide, a carbonyl or RuO4 too far uphill, by about half of its enthalpy's mean size, so a lack of growth, or etching, may be false even where they agree.", "doubt": "As the precursor lands, a ligand already lets go of much of its hold on the metal, so its binding includes that, and its first barriers aren't those of the whole molecule. Whether a search finds such a form is partly chance, and can make similar precursors' binding differ by over 2 eV. The precursor's carbon has no sink in the model's main runs, so any that stays shuts the face, and limits the growth by assumption. A lack of deposition by the precursor alone, or a window's upper end, is therefore no sign that it's stable. In the other limit, if its carbon can also become graphite with no barrier, which may be too easy, the precursor alone first goes on depositing at 325 °C in rev-vdW-DF2. Only bare C atoms and chains become graphite, so any other fragments can jam the face, and delay that by over 100 K. Up to 400 °C the film is etched as CuI in only some functionals (350 to 400 °C in RPBE), so that may be their error. At 350 °C that gas's vapour pressure is about 1e-5 Pa in rev-vdW-DF2, 1e-9 Pa in r²SCAN+rVV10, 1e-6 Pa in optB88-vdW and 1e2 Pa in RPBE. Near or below the simulated amounts of Cu* and I*, DFT's layers rebuild the face or react, so their saturation is unsure, and a real face may go on reacting.", "rev-vdW-DF2": {"outcomes": {"50 °C": "no growth of CuAl2", "75 °C": "no growth of CuAl2, with solid C favoured", "100 °C": "self-limited growth, off the film's composition, with solid C favoured", "125 to 375 °C": "no growth of CuAl2, with solid C favoured", "400 to 525 °C": "self-limited growth, off the film's composition, with solid C favoured", "550 °C": "no growth of CuAl2, with solid C favoured", "575 °C": "etching, with solid C favoured", "600 °C": "etching, with solid C favoured; a dose converts or removes nearly all of the main solid within reach, so the amounts may depend on that assumed depth", "625 to 650 °C": "etching; a dose converts or removes nearly all of the main solid within reach, so the amounts may depend on that assumed depth"}, "°C": [100, 150, 200, 250, 300, 350, 400], "Cu in a cycle": [0.24, 0.051, 0.0061, 0.0074, 0.028, 0.086, 0.38], "Al in a cycle": [0, 0, 0, 0, 0, 0, 0], "Cu from the precursor alone, with no sink for its carbon": [0, 0.0062, 0, 0, 0.012, 0, 0], "Cu from the precursor alone, if its residues can form solids, and its carbon graphite, with no barrier": [0, 0.0062, 0, 0.019, 0.12, 1.6, 8.0], "still_changing_in_the_last_cycle": "75 and 125 °C", "earlier_cycles_that_did_grow_where_the_last_doesn't,_if_ten_or_more": {"125 °C": 54, "150 °C": 18}, "C left in broken ligands by its first dose": [0.013, 0.86, 8.3, 14, 14, 14, 14], "at_75_°C_where_the_cycles_give_no_growth": {"left_on_each_nm2": {"I*": 6.2, "Cu*": 4.6, "(Cp)*": 2.6, "cyclo[CCHCHCHCH]*": 0.065}, "most_limiting_step": "H2* → 2 H*, in the dose and purge of H2. Its barrier on the bare face is 0.63 eV. Made ten times faster both ways, it raises the growth a few cycles later from 0.071 to 0.67, the most of 6 tried that pile up no residue. Over the last 20 of 200 more cycles the mean growth is 0.67 with that haste, and 0.085 without."}}, "r²SCAN+rVV10": {"outcomes": {"50 °C": "self-limited growth, off the film's composition", "75 °C": "self-limited growth, off the film's composition, with solid C favoured", "100 to 350 °C": "no growth of CuAl2, with solid C favoured", "375 to 650 °C": "self-limited growth, off the film's composition, with solid C favoured"}, "°C": [100, 150, 200, 250, 300, 350, 400], "Cu in a cycle": [0.0056, 0, 0, 0, 0, 0.14, 0.4], "Al in a cycle": [0, 0, 0, 0, 0, 0.0053, 0.034], "Cu from the precursor alone, with no sink for its carbon": [0.022, 0, 0, 0, 0.026, 0.014, 0], "Cu from the precursor alone, if its residues can form solids, and its carbon graphite, with no barrier": [0.022, 0, 0, 0.016, 0.015, 0.25, 2.0], "still_changing_in_the_last_cycle": "75 to 100 and 325 °C", "earlier_cycles_that_did_grow_where_the_last_doesn't,_if_ten_or_more": {"100 °C": 38}, "C left in broken ligands by its first dose": [0.34, 10, 14, 14, 14, 14, 14]}, "optB88-vdW": {"outcomes": {"50 to 325 °C": "no growth of CuAl2, with solid C favoured", "350 to 525 °C": "self-limited growth, off the film's composition, with solid C favoured", "550 °C": "etching, with solid C favoured", "575 to 650 °C": "etching, with solid C favoured; a dose converts or removes nearly all of the main solid within reach, so the amounts may depend on that assumed depth"}, "°C": [100, 150, 200, 250, 300, 350, 400], "Cu in a cycle": [0.13, 0.028, 0.039, 0.044, 0.045, 0.35, 1.3], "Al in a cycle": [-0.0095, 0, 0, 0, 0, 0, 0], "Cu from the precursor alone, with no sink for its carbon": [0.0053, 0, 0.0095, 0.021, 0, 0, 0], "Cu from the precursor alone, if its residues can form solids, and its carbon graphite, with no barrier": [0.0053, 0, 0.012, 0.019, 0.012, 1.6, 10], "still_changing_in_the_last_cycle": "75 and 125 °C", "earlier_cycles_that_did_grow_where_the_last_doesn't,_if_ten_or_more": {"125 °C": 58, "150 °C": 12, "300 °C": 12, "325 °C": 35}, "C left in broken ligands by its first dose": [0.014, 0.92, 8.8, 14, 14, 14, 16], "at_325_°C_where_the_cycles_give_no_growth": {"left_on_each_nm2": {"Cu*": 9.1, "I*": 6.0, "cyclo[CCCHCHCH]*": 3.8, "CHCHCH*": 0.26}, "most_limiting_step": "CHCHCH* → C2H2* + CH*, in the dose and purge of H2. Its barrier on the bare face is 1.61 eV. Made ten times faster both ways, it raises the growth a few cycles later from 0.11 to 0.19, the most of 19 tried that pile up no residue. Over the last 20 of 200 more cycles the mean growth is 0.32 with that haste, and 0.11 without."}}, "RPBE": {"outcomes": {"50 to 100 °C": "no growth of CuAl2", "125 to 200 °C": "no growth of CuAl2, with solid C favoured", "225 °C": "self-limited growth, off the film's composition, with solid C favoured", "250 to 325 °C": "no growth of CuAl2, with solid C favoured", "350 to 375 °C": "etching, with solid C favoured", "400 to 525 °C": "etching, with solid C favoured; a dose converts or removes nearly all of the main solid within reach, so the amounts may depend on that assumed depth", "550 to 650 °C": "etching; a dose converts or removes nearly all of the main solid within reach, so the amounts may depend on that assumed depth"}, "°C": [100, 150, 200, 250, 300, 350, 400], "Cu in a cycle": [0, 0.046, 0.14, 0.049, -0.037, -0.37, -5.0], "Al in a cycle": [0, -0.0091, 0, 0, -0.034, -0.74, -10], "Cu from the precursor alone, with no sink for its carbon": [-0.032, 0, 0.012, 0.024, 0.0062, 0, 0.007], "Cu from the precursor alone, if its residues can form solids, and its carbon graphite, with no barrier": [-0.032, 0, 0.012, 0.025, 0.026, 0.026, 0.27], "still_changing_in_the_last_cycle": "50, 175 and 225 to 325 °C", "earlier_cycles_that_did_grow_where_the_last_doesn't,_if_ten_or_more": {"175 °C": 56, "200 °C": 38, "250 °C": 48, "275 °C": 19, "300 °C": 16, "325 °C": 11}, "C left in broken ligands by its first dose": [0, 0, 0.1, 1.8, 5.8, 7.1, 7.3], "at_200_°C_where_the_cycles_give_no_growth": {"left_on_each_nm2": {"Cu*": 11, "CuI*": 3.2, "Cu(Cp)*": 1.5, "I*": 1.1}, "most_limiting_step": "H2* → 2 H*, in the dose and purge of H2. Its barrier on the bare face is 0.73 eV. Made ten times faster both ways, it raises the growth a few cycles later from 0.14 to 1.1, the most of 7 tried that pile up no residue. Over the last 20 of 200 more cycles the mean growth is 0.73 with that haste, and 0.14 without."}}, "rev-vdW-DF2, if every adsorbate crowds every other": {"50 to 150 °C": "no growth of CuAl2", "175 to 375 °C": "no growth of CuAl2, with solid C favoured", "400 to 550 °C": "self-limited growth, off the film's composition, with solid C favoured", "575 to 600 °C": "etching, with solid C favoured; a dose converts or removes nearly all of the main solid within reach, so the amounts may depend on that assumed depth", "625 to 650 °C": "etching; a dose converts or removes nearly all of the main solid within reach, so the amounts may depend on that assumed depth"}, "rev-vdW-DF2, if a metal atom can join or leave the film with one halogen, as at a kink": {"50 °C": "no growth of CuAl2", "75 °C": "no growth of CuAl2, with solid C favoured", "100 °C": "self-limited growth, off the film's composition, with solid C favoured", "125 to 375 °C": "no growth of CuAl2, with solid C favoured", "400 to 525 °C": "self-limited growth, off the film's composition, with solid C favoured", "550 °C": "no growth of CuAl2, with solid C favoured", "575 °C": "etching, with solid C favoured", "600 °C": "etching, with solid C favoured; a dose converts or removes nearly all of the main solid within reach, so the amounts may depend on that assumed depth", "625 to 650 °C": "etching; a dose converts or removes nearly all of the main solid within reach, so the amounts may depend on that assumed depth"}}, "one_simulated_cycle": {"about": "Cycle 18 of rev-vdW-DF2's simulation at 400 °C, on each nm². Only the largest amounts are given.", "doses": [{"dose": "Cu(P(CH3)3)Cp", "gases_given_off_less_taken_up": {"Cu(P(CH3)3)Cp(g)": -0.38, "P(CH3)3(g)": 0.38, "C2H2(g)": 0.26, "H2(g)": 0.16, "CpH(g)": 0.13, "HI(g)": 0.01}, "left_after_its_purge": {"Cu*": 7.0, "I*": 5.0, "cyclo[CCCHCHCH]*": 2.7, "CH*": 0.15, "C*": 0.061}, "change_in_solids": {"Cu(s)": 0.38}}, {"dose": "AlI3", "gases_given_off_less_taken_up": {"AlI3(g)": -0.99, "AlI(g)": 0.99, "I2(g)": 0.55, "I(g)": 0.078, "HI(g)": 0.031}, "left_after_its_purge": {"Cu*": 7.0, "I*": 5.8, "cyclo[CCCHCHCH]*": 2.7, "C*": 0.12, "CH*": 0.11}, "change_in_solids": {"Cu(s)": 0.021}}, {"dose": "H2", "gases_given_off_less_taken_up": {"HI(g)": 0.77, "H2(g)": -0.65, "C2H2(g)": 0.34, "CpH(g)": 0.013}, "left_after_its_purge": {"Cu*": 7.0, "I*": 5.0, "cyclo[CCCHCHCH]*": 2.4, "CH*": 0.6, "C*": 0.098}, "change_in_solids": {"Cu(s)": -0.024}}]}, "simulated_window_up_to_400_°C": {"rev-vdW-DF2": "none", "r²SCAN+rVV10": "none", "optB88-vdW": "none", "RPBE": "none", "agreement": "No functional has one.", "rev-vdW-DF2, if every adsorbate crowds every other": "none", "rev-vdW-DF2, if the steps whose tops weren't found have no barrier": "none", "rev-vdW-DF2, if a metal atom can join or leave the film with one halogen, as at a kink": "none", "self-limited growth, without the window's other conditions": {"rev-vdW-DF2": "100 and 400 °C", "r²SCAN+rVV10": "50 to 75 and 375 to 400 °C", "optB88-vdW": "350 to 400 °C", "RPBE": "225 °C"}}}